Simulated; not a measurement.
{"material": "amorphous Y₂O₃", "defect": "electrons trapped by the film itself, singly and as a closed-shell pair", "method": "These results are calculated by density functional theory, in the hybrid HSE06 unless a key names another functional. The film is modelled by 6 periodic cells, with no surface, which were chosen from 12 for a low energy and a wide gap. First the learned potential PET-MAD-S 1.6 quenched them from the melt at about 600 K/ps, with springs to keep hot anions from pairing. r²SCAN then aged each by keeping whichever of over 100 local disturbances lowered it, and r²SCAN+rVV10 relaxed it to zero stress. Plain r²SCAN then relaxed its atoms once more. Each site is one cell, with the deepest trap that was found in it at each charge. A pair can lie elsewhere than a single carrier, or switch several bonds, so U needn't be one trap's. Our plane-wave PAW DFT code relaxed each charge at fixed volume and spin, first in r²SCAN (500 eV) from distorted starts and from the neighbouring charges' structures, and then in HSE06 (450 eV) from the best of those, at the k-point (¼, ¼, ¼), with Γ too for the band edges. Spin–orbit coupling and zero-point motion are left out. Charged cells have Kumagai and Oba's correction, and vertical levels that of Gake et al., both in our own code, with the film's dielectric constants from perturbation theory in r²SCAN, at Γ in one to three of its cells.", "known_error": "In our tests, mostly on vacancies, H and main-group guests in oxides and nitrides, a site's thermodynamic level in HSE06 moved by 0.05 eV in VASP at the same structures (root mean square), by 0.2 in a cell four times as large, and by 0.2 with 60% more starts, which moved a mean of six sites by 0.1. Most hardly moved, and a few by 1 eV or more. Those starts moved HSE06's vertical levels by 0.4 eV, and formation energies in both HSE06 and r²SCAN by 0.2, apart from two sites in Si₃N₄. Where we compared them, HSE06's gaps of such cells lay from about 1.5 eV under measured ones (SiO₂ and AlN) to about 1 over (Nb₂O₅), so whether a level near an edge is in a real film's gap isn't settled.", "check_against_measurements": "In HSE06, eleven vertical levels in amorphous oxides were 0.9 eV from measured absorption, photoemission and detrapping energies (root mean square), which misses our bar of 0.6, though an absorption also has the attraction that these leave out. The error in a change was 1.2 eV, against 2.1 for predicting none. HSE06's thermodynamic levels in two silicate glasses failed against redox potentials in melts: under 80% of pairs were in order, and changes were worse than predicting none. A melt compensates each charge and these cells don't, and the errors follow the defect's charge, by about 1 eV for each unit.", "definitions": "A level is the Fermi level at which two relaxed charges are equal in energy, whatever barrier lies between them. A vertical level keeps the atoms of its first charge, and has no attraction between electron and hole. Each method's edges are its own highest filled and lowest empty levels of the same cell with nothing added. They can be tail states, and they and the film's own traps can lie on the miscoordinated atoms that a fast quench leaves. U is the level at which a charge gains an electron less that at which it loses one. A carrier counts as spread if under about half of it lies in a sphere of 15 atoms' volume. So small a cell can't hold a shallow, hydrogen-like state. A state with no unpaired electron is spin-restricted. Each method has its own state of each charge, which is the lowest that it found, except that one with a spread carrier has to be 0.7 eV lower to count. Charges that weren't tried can be lower, as the film itself can trap further carriers. A bond is any contact within 0.45 Å of the covalent radii's sum that no third atom bridges at over 80°. An atom's spin or share is that in its Voronoi cell.", "charges_tried": ["0", "−1", "−2"], "site": "6 of 6", "the_host_cells_atoms_by_number_of_bonds_in_r2scan": {"O": {"3": 6, "4": 49, "5": 8}, "Y": {"5": 8, "6": 24, "7": 10}}, "structure_before_relaxing_made_from_the_r2scan_host": {"lattice_angstrom": [[11.605, -0.215, 0.183], [-0.215, 11.305, 0.391], [0.176, 0.379, 11.772]], "positions_angstrom": {"O1": [-0.41, 0.93, 12.12], "O2": [6.47, 3.55, 2.12], "O3": [4.42, 1.13, 8.62], "O4": [11.68, 0.71, 3.46], "O5": [8.88, 2.9, -0.3], "O6": [1.23, 11.81, 10.19], "O7": [3.0, 3.74, 3.3], "O8": [2.15, 9.4, 5.01], "O9": [9.16, 2.16, 5.66], "O10": [8.47, 10.74, 4.76], "O11": [7.64, 7.24, 1.96], "O12": [4.98, 7.55, 0.39], "O13": [8.04, 4.28, 8.83], "O14": [4.86, 3.92, 7.53], "O15": [8.66, 6.51, 5.47], "O16": [3.49, 5.86, 12.77], "O17": [0.85, 2.41, 6.83], "O18": [4.83, 4.09, 11.11], "O19": [11.3, 9.47, 8.98], "O20": [5.01, 6.1, 3.46], "O21": [5.11, 1.3, 1.24], "O22": [7.23, 9.46, 10.69], "O23": [4.6, -0.33, 10.94], "O24": [2.34, 4.78, 6.67], "O25": [6.36, 1.34, 4.34], "O26": [8.98, 1.95, 2.37], "O27": [11.36, -3.45, 5.2], "O28": [9.47, 0.13, 8.79], "O29": [1.27, 5.85, 9.19], "O30": [10.18, 9.02, 3.08], "O31": [7.47, 10.83, 1.96], "O32": [4.38, 6.94, 6.11], "O33": [2.37, 1.24, 0.44], "O34": [9.74, 6.92, 9.36], "O35": [5.02, 9.41, 8.68], "O36": [10.98, -0.19, 6.25], "O37": [11.0, 2.53, 9.35], "O38": [3.23, 0.76, 3.18], "O39": [2.44, 7.26, 3.02], "O40": [6.64, 6.77, 8.23], "O41": [6.85, 1.7, 10.5], "O42": [1.17, 6.44, 0.11], "O43": [11.4, 6.46, 3.01], "O44": [8.24, 9.14, 7.31], "O45": [4.02, 2.17, 5.59], "O46": [4.13, 6.34, 9.62], "O47": [10.5, 8.8, 11.59], "O48": [11.62, 3.65, 3.72], "O49": [10.12, 5.8, 12.34], "O50": [1.66, 9.56, 1.69], "O51": [8.98, 4.79, 3.36], "O52": [2.45, 3.23, 9.67], "O53": [2.2, -0.04, 7.03], "O54": [4.93, 9.97, 5.59], "O55": [4.92, 9.47, 2.63], "O56": [7.24, 1.13, 7.72], "O57": [1.97, 8.42, 8.15], "O58": [10.48, 4.89, 6.88], "O59": [6.31, 4.12, 5.04], "O60": [6.84, 8.33, 4.67], "O61": [0.95, 3.95, 12.55], "O62": [1.82, 8.77, -0.97], "O63": [6.85, 6.02, 11.0], "Y64": [6.01, 2.39, 6.48], "Y65": [12.11, 10.28, 11.99], "Y66": [0.63, 9.45, 6.77], "Y67": [9.24, 9.2, 9.6], "Y68": [9.89, -0.1, 2.38], "Y69": [11.25, 1.9, 5.21], "Y70": [2.97, 6.59, 7.81], "Y71": [7.95, 2.93, 3.99], "Y72": [4.27, 2.02, 10.8], "Y73": [4.12, 8.07, 4.18], "Y74": [10.21, 3.65, 1.7], "Y75": [6.04, 11.23, 9.72], "Y76": [6.54, 8.94, 1.12], "Y77": [1.57, 5.32, 2.31], "Y78": [12.02, 4.1, 8.07], "Y79": [7.13, 6.16, 3.88], "Y80": [2.92, 10.37, 9.27], "Y81": [4.12, 4.8, 5.22], "Y82": [8.73, 6.05, 7.61], "Y83": [3.48, 10.9, 1.71], "Y84": [4.79, 2.4, 3.14], "Y85": [0.05, 0.7, 8.11], "Y86": [0.46, 7.74, 9.99], "Y87": [3.21, 11.25, 5.59], "Y88": [0.73, 8.62, 3.51], "Y89": [3.0, 2.51, 7.56], "Y90": [2.8, 7.74, 0.74], "Y91": [7.24, 1.73, 0.84], "Y92": [6.44, 10.56, 4.01], "Y93": [8.85, 5.36, 10.76], "Y94": [1.61, 2.08, 2.36], "Y95": [0.57, 1.98, -0.86], "Y96": [9.12, 8.68, 5.16], "Y97": [5.59, 5.66, 12.82], "Y98": [9.82, 7.26, 1.63], "Y99": [5.84, 4.81, 9.26], "Y100": [2.65, 5.15, 10.88], "Y101": [10.55, 5.49, 4.78], "Y102": [6.04, 8.44, 6.84], "Y103": [8.75, 2.23, 9.43], "Y104": [8.59, 11.41, 6.92], "Y105": [5.78, 7.83, 10.08]}}, "gap_in_hse06_ev": 5.1, "gap_in_r2scan_ev": 4.08, "levels": [{"charges": "0/−1", "above_valence_edge_in_hse06_ev": 4.6, "below_conduction_edge_in_hse06_ev": 0.51, "above_valence_edge_in_r2scan_ev": 3.75}, {"charges": "−1/−2", "above_valence_edge_in_hse06_ev": 4.8, "below_conduction_edge_in_hse06_ev": 0.3, "above_valence_edge_in_r2scan_ev": 4.03}, {"charges": "0/−2", "above_valence_edge_in_hse06_ev": 4.7, "below_conduction_edge_in_hse06_ev": 0.41, "above_valence_edge_in_r2scan_ev": 3.89}], "vertical_levels": [{"from_charge": "−1", "to_charge": "0", "above_valence_edge_in_hse06_ev": 3.21, "below_conduction_edge_in_hse06_ev": 1.89}, {"from_charge": "−1", "to_charge": "−2", "above_valence_edge_in_hse06_ev": 5.58, "below_conduction_edge_in_hse06_ev": -0.48, "notes_on_hse06": ["Here it lies within the conduction band."]}, {"from_charge": "−2", "to_charge": "−1", "above_valence_edge_in_hse06_ev": 3.88, "below_conduction_edge_in_hse06_ev": 1.22}], "u_by_charge_in_hse06_ev": {"−1": 0.2}, "states_in_hse06": [{"charge": "0", "unpaired_electrons": 0, "lowest_of_the_charges_tried_at_fermi_levels": "below 4.60 eV", "unpaired_electrons_tried_in_either_method": [0], "starts": {"HSE06": 1, "r²SCAN": 2}, "largest_force_ev_per_angstrom": 0.01}, {"charge": "−1", "unpaired_electrons": 1, "carriers": "bound", "lowest_of_the_charges_tried_at_fermi_levels": "above 4.60 eV and below 4.80 eV", "correction_included_in_hse06_ev": 0.08, "atoms_with_most_spin": [{"atom": "Y104", "spin": 0.23, "bonds": "O at 2.27, O at 2.27, O at 2.27, O at 2.30, O at 2.33, O at 2.50 Å"}, {"atom": "Y102", "spin": 0.19, "bonds": "O at 2.28, O at 2.28, O at 2.30, O at 2.31, O at 2.46, O at 2.51 Å"}], "other_minima": [{"uncorrected_energy_over_this_in_hse06_ev": 0.09, "unpaired_electrons": 1}], "unpaired_electrons_tried_in_either_method": [1], "starts": {"HSE06": 6, "r²SCAN": 12}, "largest_force_ev_per_angstrom": 0.016, "relaxed_positions_of_atoms_that_moved_over_0.15_angstrom": {"O44": [8.46, 8.94, 7.35], "O54": [4.81, 9.87, 5.48], "O56": [7.36, 1.39, 7.81], "Y82": [8.76, 6.2, 7.63]}}, {"charge": "−2", "unpaired_electrons": 0, "carriers": "bound", "lowest_of_the_charges_tried_at_fermi_levels": "above 4.80 eV", "correction_included_in_hse06_ev": 0.36, "trapped_pairs": [{"what": "a pair of electrons", "mainly_on": [{"atom": "Y104", "share": 0.2, "bonds": "O at 2.27, O at 2.28, O at 2.31, O at 2.31, O at 2.33, O at 2.69 Å"}, {"atom": "Y102", "share": 0.19, "bonds": "O at 2.26, O at 2.30, O at 2.32, O at 2.33, O at 2.51, O at 2.73 Å"}, {"atom": "Y75", "share": 0.11, "bonds": "O at 2.23, O at 2.27, O at 2.35, O at 2.39, O at 2.41, O at 2.47 Å"}]}], "unpaired_electrons_tried_in_either_method": [0], "starts": {"HSE06": 1, "r²SCAN": 15}, "largest_force_ev_per_angstrom": 0.048, "relaxed_positions_of_atoms_that_moved_over_0.15_angstrom": {"O13": [8.1, 4.44, 8.89], "O32": [4.27, 6.87, 6.04], "O44": [8.56, 8.8, 7.36], "O54": [4.77, 9.79, 5.44], "O56": [7.42, 1.56, 7.83], "Y75": [6.09, 11.28, 9.55], "Y82": [8.76, 6.29, 7.63], "Y102": [6.09, 8.7, 6.9]}}]}